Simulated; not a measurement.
{"formula": "Sb2Se3", "space_group": "Pnma", "property": "an insulator's quasiparticle gap, as photoemission measures it", "method": {"name": "G₀W₀, starting from the crystal as relaxed in r²SCAN+rVV10", "program": "dft", "settings": {"start": "r²SCAN"}, "as_run": ["G₀W₀ from r²SCAN, by the DFT code, on the structure that r²SCAN+rVV10 relaxed in the DFT code, with the screening's full dependence on frequency and without spin–orbit coupling or phonons."], "by_quantity": ["band gap, least direct gap: G₀W₀ from r²SCAN"], "in_general": "One step of many-body perturbation theory corrects a starting functional's band edges for screened exchange and correlation. Excitons, phonons and spin–orbit coupling, which usually lower absorption edges, are left out. Started from r²SCAN it averaged 0.1 eV above 24 simple solids' measured gaps, and started from HSE06 0.3, scattering by 0.2. From r²SCAN, shallow filled d levels left gaps too narrow, by 1.4 eV in CuCl and 0.5 in ZnO, probably partly because our basis is incomplete. The DFT code calculates the quasiparticle levels. Our own scripts extrapolate them in plane waves and k-points, interpolate the corrections onto the crystal's denser bands, and for heavy atoms may estimate spin–orbit coupling from its effect in r²SCAN."}, "notes": ["G₀W₀ from r²SCAN, by the DFT code, on the structure that r²SCAN+rVV10 relaxed in the DFT code, with the screening's full dependence on frequency and without spin–orbit coupling or phonons."], "caution": "Some of these results are doubtful; see the notes after them.", "values": {"band_gap_by_G₀W₀_from_r²SCAN_in_eV": 1.46, "least_direct_gap_by_G₀W₀_from_r²SCAN_in_eV": 1.49, "excess_of_the_least_direct_gap_over_the_band_gap_by_G₀W₀_from_r²SCAN_in_eV": 0.03}, "structure": {"cell": {"a": 12.01, "b": 3.989, "c": 11.599}, "sites": [["Sb", "4c", 0.0302, 0.25, 0.1708], ["Sb", "4c", 0.3551, 0.25, 0.9615], ["Se", "4c", 0.053, 0.25, 0.6287], ["Se", "4c", 0.2105, 0.25, 0.306], ["Se", "4c", 0.372, 0.25, 0.5541]], "relaxed_in": "r²SCAN+rVV10", "starting_structure": "a measured one from the Crystallography Open Database"}, "notes_on_the_results": {"notes": ["Band gap by G₀W₀: 1.46 eV, indirect, from a point near k = (0, 0, 0.18) to a point near k = (0, 0, 0.33). At their nearest, the two edges' k-points lie 0.08 Å⁻¹ apart. The least direct gap is 1.49 eV, at a point near k = (0, 0, 0.22). Other k-points, in another valley or along a flat band, lie so near an edge in energy that whether the gap is direct is too close to tell. Taken at face value, the valence band is 0.03 eV lower at the zone-boundary point k = (0.5, 0, 0) than at a point near k = (0, 0, 0.18). Here k is in the reciprocal axes of the conventional cell.", "In r²SCAN without rVV10, G₀W₀'s two edge states lie 1.13 eV apart. With bare exact exchange in place of r²SCAN's exchange and correlation they would lie 5.3 eV apart, so screening takes back 3.8 eV. The quasiparticles' weights Z are 0.76 at the top and 0.78 at the bottom.", "Convergence: 12 k-points, with the screening and the empty bands cut off at 100 eV, give an unconverged 1.32 eV. Extrapolating the mesh, from 4 and 12 points, changes that by +0.02 eV. Extrapolating the basis, by runs with harder PAW files and cutoffs of up to 260 eV on a coarser mesh, and by a remainder that is fitted to higher cutoffs in small cells, changes it by +0.12 eV. An edge lies between the mesh's points, where the correction is interpolated. The numerical error is about ±0.06 eV, mostly from the basis.", "Spin–orbit coupling narrows r²SCAN's gap by 0.09 eV, and with its effect on each edge G₀W₀ would give about 1.37 eV."], "on_the_method": {"caveats": ["An edge lies between the mesh's points, where the correction is interpolated. The numerical error is about ±0.06 eV, mostly from the basis."], "uncertainty_of_the_calculation": {"band gap": "0.06 eV"}}}, "run_times": {"this_calculation": ["G₀W₀@r²SCAN quasiparticle energies with their ground state, 2 runs (20 atoms, 1,418 bands, 100 eV screening cutoff): 10 min (2 k-points) and 13 min (4 k-points) on 4 vCPUs (Intel Xeon).", "G₀W₀@r²SCAN quasiparticle energies with their ground state, 3 runs (20 atoms): from 2.6 min (2 k-points, 1,538 bands, 105 eV screening cutoff) to 55 min (12 k-points, 1,418 bands, 100 eV screening cutoff) on 16 vCPUs, summing to 75 min.", "G₀W₀@r²SCAN quasiparticle energies with their ground state (20 atoms, 2 k-points, 5,470 bands, 260 eV screening cutoff): 38 min on 60 vCPUs (Intel Xeon).", "r²SCAN+rVV10 single point with band energies, 2 runs (20 atoms, 20 k-points): 29 s (bands at 5 k-points) and 34 s (bands at 4 k-points) on 4 vCPUs (AMD EPYC).", "r²SCAN single point (20 atoms, 20 k-points): 46 s on 4 vCPUs (Intel Xeon).", "r²SCAN single point (20 atoms, 84 k-points): 15 s on 16 vCPUs (Intel Xeon).", "r²SCAN single point with band energies, 3 runs (20 atoms, 20 k-points): from 21 s (bands at 35 k-points) to 61 s (bands at 59 k-points) on 16 vCPUs (Intel Xeon), summing to 1.9 min.", "r²SCAN single point with band energies (20 atoms, 20 k-points, bands at 5 k-points): 23 s on 4 vCPUs (AMD EPYC).", "r²SCAN+SOC single point with band energies (20 atoms, 20 k-points, with a search for the band edges over many further k-points): 32 min on 16 vCPUs (AMD EPYC).", "Together these used 69 vCPU-hours."]}}